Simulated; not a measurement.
{"property": "adsorption energy", "adsorbate": "N2H4", "adsorbate_name": "hydrazine", "adsorbate_formula": "H4N2", "surface": "α-quartz SiO₂(0001) with 9.7 geminal silanols per nm²", "series": ["Adsorption of N2H4 on hydroxylated SiO₂, changing its form and face"], "definition": "The energy of the slab with one adsorbate, less those of the relaxed clean slab and the free adsorbate, so that a negative one means binding. It has no zero-point, thermal or spin–orbit term.", "method": "Plane-wave PAW DFT, with a dipole correction and Gaussian smearing of 0.01 eV, extrapolated to none. r²SCAN+rVV10 relaxed the slabs at a cutoff of 570 eV with the Γ point. rev-vdW-DF2, RPBE-D3, HSE06-D3 and ωB97M-V are self-consistent single points on those structures, at 510 eV (570 for ωB97M-V). D3 is the dftd3 library's, with zero damping for RPBE and Becke–Johnson damping for HSE06. The free adsorbate is in a box, at Γ. The DFT code's cutoffs are the middle of a smooth edge, and its single points have its search for lower electronic states. The slab's runs have no spin, and that with the adsorbate was tested for a magnetic state.", "slab": "The slab was cut from the bulk crystal, with five planes of Si. Its lowest layers are held at the bulk's places, and their cut bonds are capped with OH. Its top was annealed with the learned potential PET-MAD-S 1.6, and r²SCAN+rVV10 then chose among several forms. Its cell has 35 Si, 84 O and 28 H, and one adsorbate on one side, which is 0.70 per nm².", "search": "The learned potential PET-MAD with D3 proposed poses from 80 starts and 48 further moves. DFT took a few steps in 10 trials, and went on to relax 4. The search was for the whole molecule, and didn't look for its reactions, whose products may lie much lower. Starts were put in contact, so a barrier may lie between the gas and a structure here.", "known_errors": "Against 14 measured energies of small molecules on hydroxylated silica, r²SCAN+rVV10 failed our check. It missed them by 0.51 eV on average (95% of their mean), mostly binding too strongly, and changes between like cases by 0.30 eV (326%). The other methods' errors in the energies were 83% in rev-vdW-DF2, 78% in RPBE-D3, 101% in HSE06-D3 and 93% in ωB97M-V. All but one of those cases set a powder against the best site of a small patch of glass, which has deep hollows and strained Si. They leave out additions across a Si–O bond, by a rule made after the first results. On quartz, the one crystal, r²SCAN+rVV10's error was 5%. In 76 adsorptions of molecules on silicon and, less often, its oxide and nitride, mostly weak ones, the mean differences from our values corrected to CCSD(T) were 8% (0.05 eV) for r²SCAN+rVV10, 10% for rev-vdW-DF2, 12% for ωB97M-V, 15% for RPBE-D3 and 17% for HSE06-D3. In 70 random cases, two searches that were at least as thorough as this one differed by over 0.05 eV in five (by up to 1.2 eV, or about 50%), and in a sixth only one of them found a minimum with the molecule whole. So a lower structure is missed in a few per cent or more. In 25 cases, 1.3 to 2 times the area moved the energy by 0.02 eV on average (1%), and 0.19 at most. In 27 cases on nine crystalline faces, a slab half as thick again moved it by 0.01 eV on average (1%) and 0.08 at most, but on rutile TiO₂(110) the thickness moved it by up to 0.3 eV (12%).", "adsorption_energy_eV": {"r²SCAN+rVV10": -0.73, "rev-vdW-DF2": -0.68, "RPBE-D3": -0.59, "HSE06-D3": -0.69, "ωB97M-V": -0.62}, "agreement": "The 5 functionals agree on the sign. They span 0.14 eV, or 19% of r²SCAN+rVV10's value.", "log10_of_the_desorption_rate_per_s": {"about": "Only an estimate, which takes the binding energy for the barrier. Its prefactor of 1e15 per second is assumed, and could be off by two or three powers of ten. Each 0.1 eV of error in the energy is about another, and r²SCAN+rVV10 mostly binds too strongly, so the true rate is probably higher, and may lie outside the range. A reaction may come first.", "150 °C": {"r²SCAN+rVV10": 6, "range_over_the_functionals": [6, 8]}, "300 °C": {"r²SCAN+rVV10": 9, "range_over_the_functionals": [9, 10]}}, "in_r²SCAN+rVV10": {"geometry": {"about": "A bond here is a distance within 0.4 Å of the sum of two covalent radii, or 0.3 Å with H.", "binding": "No atom of it is within bonding distance of the surface. It donates 1 hydrogen bond and accepts 1 hydrogen bond.", "hydrogen_bonds_ang": [{"surface O–H···N": 1.6}, {"adsorbate N–H···O": 1.96}], "height_of_its_lowest_N_over_the_outermost_O_ang": 1.74, "its_most_changed_bonds_free_and_adsorbed_ang": {"N–H": [[1.011, 1.017], [1.011, 1.016], [1.015, 1.019], [1.015, 1.013]], "N–N": [[1.434, 1.435]]}, "largest_move_in_the_slab_but_for_H_ang": {"O": 0.37}, "shortest_distance_to_its_periodic_images_ang": 10.41}, "parts_of_the_energy_eV": {"straining_the_slab": 0.36, "straining_the_adsorbate": 0.03, "joining_the_two_in_those_shapes": -1.12}, "rVV10's_term_within_the_whole_eV": -0.15, "bader_charges_e": {"net_on_the_adsorbate's_atoms": 0.09, "at_its_closest_bonds_before_and_after": {"surface H (which had bonds to 1 O)": [0.64, 0.64], "adsorbate N (which had bonds to 2 H and 1 N)": [-0.69, -0.75], "adsorbate H (which had bonds to 1 N)": [0.33, 0.44], "surface O (which had bonds to 1 H and 1 Si)": [-1.5, -1.51]}}, "dipole_of_the_free_adsorbate_debye": 1.91, "shift_of_the_vacuum_level_on_adsorption_eV": -0.75, "vibrations": {"about": "Harmonic and unscaled. The slab is fixed. Modes against the surface are rough, and those under 100 cm⁻¹ aren't listed.", "free_per_cm": [3555, 3549, 3451, 3439, 1686, 1671, 1332, 1302, 1119, 990, 799, 427], "adsorbed_per_cm": [3549, 3485, 3439, 3392, 1684, 1665, 1375, 1285, 1122, 1081, 886, 613, 288, 269, 187, 133], "change_of_zero_point_energy_on_adsorption_eV": 0.08}, "other_relaxed_structures": [{"binding": "No atom of it is within bonding distance of the surface. It donates 1 hydrogen bond and accepts 1 hydrogen bond.", "energy_from_the_same_zero_eV": -0.7}], "structure": {"about": "In Å, from the slab's nearest atom, with z along the outward normal.", "cell_ang": [[12.878, 0.0, 0.0], [-6.439, 11.153, 0.0], [0.0, 0.0, 26.0]], "adsorbate": ["N -0.98 -0.83 0.96", "N -0.63 -2.21 0.76", "H -1.84 -0.66 0.45", "H -1.13 -0.60 1.94", "H -1.24 -2.82 1.30", "H 0.32 -2.34 1.10"], "nearest_atoms_of_the_slab": ["H 0.00 0.00 0.00", "O -3.00 -0.22 -1.07", "H -3.35 -1.13 -1.12", "H 1.59 -2.67 -1.02", "O 0.59 0.43 -0.72", "O 2.03 -1.81 -1.17", "H 0.26 -4.54 -0.90", "O 1.22 -4.39 -0.86", "O -3.44 -2.87 -0.87", "O -1.24 -2.82 -2.37", "O -1.73 -4.97 -1.13", "Si -3.49 1.08 -1.88", "Si -2.47 -3.73 -1.87", "Si 1.30 -0.52 -1.82", "H -4.39 -3.10 -0.92", "O -2.17 1.88 -2.35", "H 0.74 2.10 -0.92"]}}, "orbital_levels_from_the_vacuum_eV": {"about": "A thin slab's edges differ from a thick crystal's, and may be those of either face. An empty level within 1.2 eV of the vacuum is left out.", "r²SCAN+rVV10": {"clean_slab_over_the_whole_zone": {"highest_filled": -8.37, "lowest_empty": -1.91}, "free_adsorbate": {"highest_filled": -6.03}, "with_the_adsorbate_on_the_mesh": {"highest_filled": -6.44, "shares_of_those_on_the_adsorbate": [0.9]}}, "HSE06": {"clean_slab_over_the_whole_zone": {"highest_filled": -9.29, "lowest_empty": -1.64}, "free_adsorbate": {"highest_filled": -6.9}, "with_the_adsorbate_on_the_mesh": {"highest_filled": -7.25, "shares_of_those_on_the_adsorbate": [0.9]}}}, "runs_below": "They are those on the slab with its adsorbate, and any that ran out of memory. The references' had like inputs, and are left out with their warnings. The first steps were stopped after six on purpose, which the DFT code can call a failure.", "run_times": ["search for poses with the learned potential PET-MAD-S 1.6.0 and D3 (153 atoms): 1,795 s on 16 vCPUs (AMD EPYC).", "r²SCAN+rVV10 first steps from several poses in the DFT code, 3 runs (153 atoms): 151 to 305 s each on 8 vCPUs (AMD EPYC).", "r²SCAN+rVV10 relaxation, 4 runs (153 atoms): 64 to 292 s each on 8 vCPUs (AMD EPYC).", "r²SCAN+rVV10 forces at displaced structures, for vibrations, in the DFT code (153 atoms): 1,016 s on 8 vCPUs (AMD EPYC).", "r²SCAN+rVV10 single point, 2 runs (153 atoms): 110 to 254 s each on 8 vCPUs (AMD EPYC).", "rev-vdW-DF2 and RPBE single points (153 atoms): 42 s on 8 vCPUs (AMD EPYC).", "HSE06 single point (153 atoms): 12 s on one H200.", "ωB97M-V single point (153 atoms): 20 s on one H200."]}